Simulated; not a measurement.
{"material": "amorphous SiO₂/largely crystalline HfO₂ with an oxide layer of 75% W and 25% Pb", "family": "dipole layers between amorphous silica and largely crystalline hafnia", "design": {"dopant": "Pb", "codopant": "W", "share": 75}, "added_cations_1e14_per_cm2": {"Pb": 1.81, "W": 5.44}, "method": "Learned potentials made this structure. NEP89 quenched the two films, and PET-MAD relaxed them, and then, with every mass set to 25 u, melted the middle of the stack at 5000 K, held it at 3200 K for 4.5 ps, cooled it to 1400 K in 9 ps and then to 100 K, and relaxed it. r²SCAN at 500 eV (PAW, Γ point, dipole correction) then relaxed it for up to 12 steps, towards 0.12 eV/Å. Atoms tagged 0 stayed where the potentials put them, and those tagged 2 moved as one body. The undoped stacks' and crystalline oxides' values were calculated beforehand in the DFT code, with the same PAW files. A threshold shift is the vacuum step of a blank, which is the same stack with a layer of HfO₂, less this stack's.", "check_against_measurements": "This method missed its check: for six elements, differences between mean shifts were 0.32 V off, where 0.25 was allowed and predicting no change gives 0.44. That supports a large change's direction, and not its size. The other quantities are unchecked. No measured shift was compared for Pb. No measured shift was compared for W.", "limits": "There is no silicon channel, gate metal or fixed charge, and the layer was put at the interface by hand. The potentials have no explicit long-range electrostatics. PET-MAD's energies favour large dipoles more than r²SCAN's do, so it probably exaggerates differences between layers. The slab's free faces can set its gap. The melt's height is fixed by an assumed volume for each oxide, which the added thickness mostly repeats.", "note": "This is one small glass. Its step scatters from glass to glass by 0.6 to 1.2 V, depending on the layer, so only the mean of many is a prediction. A state's shares are as the DFT code divides it among the atoms, and another division would give other shares.", "zero_of_the_shifts": "The blank only adds HfO₂ to HfO₂, which should shift nothing, yet its vacuum step lies 0.26 ± 0.05 V from that of the stack with no layer, for an unknown cause. So the zero of these shifts is unsure by about that much, and those from the blank were mostly more negative than the measured ones.", "threshold_shift_of_all_cells_V": {"mean": -0.523, "standard_error": 0.065, "cells": 128, "mean_from_the_stack_with_no_layer": -0.258}, "r2SCAN": {"vacuum_step_hafnia_less_silica_eV": -1.469, "slab_gap_eV": 3.0, "highest_filled_state_shares": {"Si": 0.0, "O": 0.95, "Hf": 0.04, "W": 0.0, "Pb": 0.0}, "lowest_empty_state_shares": {"Si": 0.0, "O": 0.38, "Hf": 0.04, "W": 0.58, "Pb": 0.01}, "threshold_shift_V": -0.011, "largest_force_left_eV_per_angstrom": 0.248, "dopants": {"Pb": {"effective_coordination_number": 4.35, "oxygen_bond_angstrom": 2.438, "share_of_its_oxygens_on_Si": 0.36, "share_of_its_oxygens_on_Hf": 0.45}, "W": {"effective_coordination_number": 4.17, "oxygen_bond_angstrom": 1.812, "share_of_its_oxygens_on_Si": 0.25, "share_of_its_oxygens_on_Hf": 0.33}}, "Si_O_Si_bridges": 45, "oxygens_on_one_Si": 7, "O_O_bonds": 0}, "structure_from_the_learned_potentials": {"cell_angstrom": [10.5, 10.5, 30.0], "elements": "Si O Si O O O O O O Si O O Si O O O Si O O O Si O O O Si O O O O O Si O Si Si Si Si Si Si O O O O O Si Si O O O Si O O Si O Si Si O O Si O Si O O O O Si O O O O O Si O O Hf O O O O O O O O Hf Hf O Hf O O Hf O O O O O O O O O Hf Hf Hf Hf Hf Hf Hf O Hf O O O O O Hf Hf Hf Hf O O O Hf O O O Hf O O O Hf O O O O O Hf Hf O O O O Hf O Hf O O W Pb O O O O Pb O W O O W W O O O O O O W O O O O O O O W", "tags": "0010100110000100011111110000010100001110001101101101011001100100011011102112212211121121212121122212121112211112112122112222112222121221121212211111111111111111111111111111", "positions_angstrom": [[4.132, 8.754, 5.708], [2.688, 8.373, 5.006], [1.062, 9.351, 11.781], [7.721, 10.191, 6.07], [9.446, 1.301, 15.026], [3.812, 10.216, 6.316], [1.936, 1.716, 5.827], [4.077, 2.977, 9.938], [0.907, 5.847, 12.301], [5.612, 3.394, 6.42], [0.353, 2.418, 7.916], [10.269, 0.332, 6.423], [8.254, 7.881, 8.244], [9.681, 2.518, 10.102], [8.756, 3.938, 7.679], [3.432, 5.638, 8.126], [9.342, 2.672, 8.51], [1.859, 1.951, 10.457], [9.469, 6.094, 10.637], [6.443, 3.122, 10.737], [0.218, 5.562, 13.772], [7.946, 2.332, 12.73], [2.153, 8.895, 17.416], [1.512, 6.035, 9.689], [0.407, 1.832, 6.378], [3.043, 1.366, 8.096], [9.001, 9.326, 8.226], [4.945, 4.82, 5.997], [0.233, 7.231, 5.328], [0.602, 8.103, 10.871], [9.237, 6.753, 5.766], [3.178, 8.142, 9.471], [8.638, 3.799, 6.052], [2.546, 6.866, 8.751], [3.883, 5.871, 6.572], [1.753, 7.31, 5.854], [0.532, 6.494, 10.871], [6.421, 2.792, 12.354], [2.714, 9.277, 11.786], [9.83, 2.774, 5.551], [2.514, 5.866, 5.676], [5.71, 3.415, 8.024], [6.69, 0.238, 15.202], [9.711, 8.367, 13.84], [7.04, 8.724, 5.85], [5.533, 5.46, 9.821], [0.52, 9.178, 13.31], [8.46, 1.379, 8.032], [5.445, 3.797, 9.61], [0.31, 0.134, 11.133], [4.424, 7.41, 6.596], [8.55, 6.419, 11.947], [5.634, 8.903, 5.046], [6.186, 6.86, 10.428], [0.339, 1.774, 11.047], [9.16, 6.843, 7.389], [8.917, 5.226, 5.339], [3.245, 1.596, 9.687], [7.502, 7.406, 9.604], [3.354, 1.25, 6.528], [6.888, 8.104, 7.372], [6.941, 6.328, 11.787], [7.098, 3.296, 5.755], [4.581, 2.198, 6.016], [8.854, 0.055, 7.182], [10.236, 6.972, 14.571], [4.023, 0.177, 10.15], [1.863, 7.658, 7.473], [8.069, 3.574, 15.025], [5.212, 8.147, 10.8], [3.84, 9.094, 10.589], [8.114, 7.74, 5.104], [9.377, 1.575, 24.939], [7.296, 1.477, 19.598], [8.299, 5.148, 21.304], [6.568, 1.572, 24.99], [9.378, 5.077, 24.937], [8.267, 8.432, 21.302], [1.638, 3.323, 23.178], [4.133, 8.573, 24.94], [5.602, 8.581, 21.1], [0.922, 3.338, 19.35], [1.898, 8.585, 19.676], [0.172, 10.322, 24.566], [8.474, 6.751, 19.204], [4.521, 3.312, 20.906], [4.128, 1.58, 24.935], [5.632, 5.023, 21.038], [8.005, 1.574, 23.466], [5.653, 1.614, 21.136], [4.169, 6.822, 22.981], [1.858, 5.75, 14.496], [9.383, 8.575, 24.94], [6.259, 4.767, 17.394], [3.305, 10.218, 19.311], [4.125, 5.077, 24.941], [6.567, 5.073, 24.991], [4.162, 3.33, 22.98], [7.131, 5.096, 19.611], [5.422, 6.824, 24.566], [7.084, 8.596, 19.598], [2.756, 5.075, 23.464], [9.808, 3.348, 20.85], [9.699, 6.863, 20.878], [4.532, 6.829, 20.857], [6.888, 3.324, 23.177], [0.174, 6.824, 24.562], [8.504, 10.236, 19.538], [0.608, 6.96, 19.244], [0.364, 1.61, 21.088], [8.356, 1.598, 21.321], [9.414, 3.322, 22.983], [1.831, 5.196, 19.578], [1.832, 1.52, 19.537], [8.004, 5.074, 23.466], [4.598, 10.349, 20.881], [9.417, 10.322, 22.982], [1.318, 5.074, 24.988], [5.986, 6.832, 19.365], [9.849, 10.331, 20.942], [1.317, 1.573, 24.994], [6.574, 8.575, 24.992], [6.891, 10.323, 23.174], [5.417, 3.324, 24.564], [5.381, 2.045, 16.91], [6.043, 10.364, 19.42], [6.893, 6.825, 23.18], [5.425, 10.322, 24.564], [1.641, 10.324, 23.178], [4.167, 10.32, 22.983], [0.378, 8.55, 21.152], [9.417, 6.825, 22.98], [2.647, 1.389, 17.601], [2.76, 8.575, 23.466], [2.754, 1.574, 23.467], [3.084, 1.676, 21.147], [3.05, 4.982, 21.272], [1.644, 6.826, 23.172], [0.348, 5.147, 21.013], [0.168, 3.322, 24.566], [8.754, 9.145, 14.848], [8.009, 8.574, 23.467], [1.324, 8.572, 24.989], [3.076, 8.61, 21.34], [8.393, 10.223, 16.488], [6.827, 5.368, 14.549], [3.571, 3.741, 18.979], [3.82, 6.918, 16.163], [3.144, 6.854, 19.422], [3.822, 4.104, 16.164], [9.836, 7.364, 17.29], [8.446, 3.387, 19.382], [4.969, 3.545, 17.611], [7.903, 1.131, 17.491], [3.675, 0.175, 15.243], [9.287, 2.719, 14.023], [2.752, 5.593, 16.023], [7.589, 8.874, 17.394], [1.639, 5.463, 17.409], [5.283, 9.184, 13.454], [9.0, 5.36, 13.106], [8.861, 7.902, 12.531], [10.006, 9.824, 17.044], [3.314, 10.22, 17.112], [4.889, 9.599, 17.327], [0.778, 10.324, 19.414], [0.049, 2.346, 12.529], [5.849, 3.995, 13.22], [5.487, 1.444, 12.83], [0.09, 4.074, 14.472], [5.951, 3.185, 19.288], [5.253, 0.203, 14.204]]}, "structure_after_r2SCAN": {"cell_angstrom": [10.5, 10.5, 30.0], "elements": "Si O Si O O O O O O Si O O Si O O O Si O O O Si O O O Si O O O O O Si O Si Si Si Si Si Si O O O O O Si Si O O O Si O O Si O Si Si O O Si O Si O O O O Si O O O O O Si O O Hf O O O O O O O O Hf Hf O Hf O O Hf O O O O O O O O O Hf Hf Hf Hf Hf Hf Hf O Hf O O O O O Hf Hf Hf Hf O O O Hf O O O Hf O O O Hf O O O O O Hf Hf O O O O Hf O Hf O O W Pb O O O O Pb O W O O W W O O O O O O W O O O O O O O W", "tags": "0010100110000100011111110000010100001110001101101101011001100100011011102112212211121121212121122212121112211112112122112222112222121221121212211111111111111111111111111111", "positions_angstrom": [[4.132, 8.754, 5.708], [2.688, 8.373, 5.006], [1.177, 9.409, 11.78], [7.721, 10.191, 6.07], [9.709, 1.442, 14.867], [3.812, 10.216, 6.316], [1.936, 1.716, 5.827], [4.169, 2.954, 9.971], [1.071, 5.979, 12.332], [5.612, 3.394, 6.42], [0.353, 2.418, 7.916], [10.269, 0.332, 6.423], [8.254, 7.881, 8.244], [9.718, 2.515, 10.09], [8.756, 3.938, 7.679], [3.432, 5.638, 8.126], [9.342, 2.672, 8.51], [1.93, 1.952, 10.413], [9.557, 6.179, 10.693], [6.59, 3.17, 10.647], [0.485, 5.647, 13.825], [8.157, 2.52, 12.63], [2.868, 9.328, 17.502], [1.536, 6.047, 9.707], [0.407, 1.832, 6.378], [3.043, 1.366, 8.096], [9.001, 9.326, 8.226], [4.945, 4.82, 5.997], [0.233, 7.231, 5.328], [0.681, 8.185, 10.851], [9.237, 6.753, 5.766], [3.237, 8.118, 9.462], [8.638, 3.799, 6.052], [2.546, 6.866, 8.751], [3.883, 5.871, 6.572], [1.753, 7.31, 5.854], [0.616, 6.578, 10.9], [6.61, 2.879, 12.262], [2.821, 9.312, 11.758], [9.83, 2.774, 5.551], [2.514, 5.866, 5.676], [5.71, 3.415, 8.024], [7.171, 0.549, 15.15], [9.92, 8.403, 13.911], [7.04, 8.724, 5.85], [5.573, 5.472, 9.862], [0.723, 9.164, 13.317], [8.46, 1.379, 8.032], [5.501, 3.813, 9.603], [0.376, 0.203, 11.222], [4.424, 7.41, 6.596], [8.667, 6.473, 12.02], [5.634, 8.903, 5.046], [6.254, 6.861, 10.461], [0.422, 1.834, 11.02], [9.16, 6.843, 7.389], [8.917, 5.226, 5.339], [3.32, 1.593, 9.67], [7.543, 7.394, 9.606], [3.354, 1.25, 6.528], [6.888, 8.104, 7.372], [7.059, 6.382, 11.818], [7.098, 3.296, 5.755], [4.581, 2.198, 6.016], [8.854, 0.055, 7.182], [10.467, 7.008, 14.638], [4.105, 0.168, 10.092], [1.863, 7.658, 7.473], [8.244, 3.678, 14.979], [5.274, 8.149, 10.815], [3.917, 9.093, 10.55], [8.114, 7.74, 5.104], [10.32, 2.092, 24.931], [8.122, 1.986, 19.592], [9.199, 5.659, 21.278], [7.511, 2.09, 24.981], [10.321, 5.595, 24.928], [9.188, 8.97, 21.285], [2.581, 3.841, 23.169], [5.076, 9.091, 24.932], [6.489, 9.098, 21.102], [1.763, 3.843, 19.355], [2.749, 9.078, 19.709], [1.115, 10.839, 24.558], [9.354, 7.26, 19.183], [5.4, 3.825, 20.89], [5.071, 2.097, 24.927], [6.536, 5.518, 21.007], [8.948, 2.092, 23.458], [6.547, 2.128, 21.125], [5.112, 7.34, 22.972], [2.133, 5.742, 14.525], [10.327, 9.093, 24.931], [7.113, 5.284, 17.394], [4.107, 10.743, 19.32], [5.068, 5.595, 24.932], [7.51, 5.59, 24.982], [5.106, 3.848, 22.972], [8.012, 5.615, 19.578], [6.365, 7.341, 24.558], [7.942, 9.117, 19.595], [3.7, 5.593, 23.456], [10.676, 3.849, 20.829], [10.584, 7.366, 20.867], [5.422, 7.341, 20.846], [7.831, 3.842, 23.168], [1.118, 7.342, 24.553], [9.346, 10.779, 19.512], [1.477, 7.451, 19.271], [1.247, 2.11, 21.093], [9.252, 2.118, 21.306], [10.357, 3.84, 22.974], [2.692, 5.701, 19.596], [2.668, 2.011, 19.556], [8.948, 5.592, 23.457], [5.459, 10.857, 20.859], [10.36, 10.84, 22.974], [2.261, 5.592, 24.979], [6.853, 7.347, 19.362], [10.697, 10.833, 20.92], [2.261, 2.09, 24.985], [7.517, 9.093, 24.983], [7.834, 10.841, 23.166], [6.36, 3.842, 24.556], [6.064, 2.622, 16.833], [6.865, 10.866, 19.398], [7.836, 7.343, 23.171], [6.368, 10.84, 24.556], [2.584, 10.842, 23.169], [5.111, 10.838, 22.975], [1.269, 9.06, 21.17], [10.361, 7.343, 22.971], [3.365, 1.851, 17.57], [3.703, 9.093, 23.458], [3.697, 2.092, 23.458], [3.977, 2.193, 21.137], [3.957, 5.494, 21.268], [2.587, 7.343, 23.164], [1.242, 5.645, 21.038], [1.111, 3.84, 24.558], [9.14, 9.245, 14.995], [8.953, 9.092, 23.459], [2.268, 9.09, 24.981], [3.99, 9.12, 21.336], [8.977, 10.682, 16.428], [6.962, 5.466, 14.458], [4.39, 4.266, 18.962], [4.016, 7.527, 15.656], [4.013, 7.356, 19.428], [4.663, 4.795, 16.128], [10.678, 7.996, 17.262], [9.285, 3.884, 19.363], [5.772, 4.111, 17.599], [8.503, 1.578, 17.447], [4.183, 0.455, 15.201], [9.47, 2.915, 13.933], [3.278, 6.001, 15.871], [8.33, 9.334, 17.486], [2.414, 5.939, 17.413], [5.801, 9.247, 13.557], [9.165, 5.39, 13.133], [8.977, 7.933, 12.668], [10.654, 10.434, 16.862], [3.99, 10.673, 17.112], [5.598, 10.13, 17.287], [1.598, 10.82, 19.403], [0.231, 2.548, 12.453], [5.988, 4.043, 13.14], [5.795, 1.464, 12.702], [0.308, 4.162, 14.474], [6.764, 3.669, 19.234], [5.742, 0.329, 14.166]]}, "run_times": ["melt and quench of 2 cells with the learned potential PET-MAD, 64 runs (172 atoms): 2,232 to 5,396 s each on 4 vCPUs (AMD EPYC, Intel Xeon).", "r²SCAN relaxation, 128 runs (172 atoms): 120 to 1,000 s each on 16 vCPUs (AMD EPYC, Intel Xeon).", "HSE06 single point, 4 runs (172 atoms): 479 to 562 s each on 16 vCPUs (AMD EPYC)."]}